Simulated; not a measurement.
{"formula": "MgRuO4", "space_group": "P2/c", "property": "refractive index and optical absorption", "method": {"name": "r²SCAN by independent particles, moved to HSE06's gap, without excitons, local fields, phonons or spin–orbit coupling", "program": "dft", "known_error": "We have no test on magnets, and in our tests on 54 other crystals with direct gaps over 1.2 eV, it missed the refractive index measured below the gap by 3% on average."}, "notes": ["The onsets share the error of HSE06's gap. In our one test on a magnet of a 4d or 5d metal HSE06's gap was about 2 eV wider than the measured one, and in 44 magnetic insulators of 3d metals it missed by 0.7 eV on average.", "The remaining notes are on the crystal's structure and ground state.", "r²SCAN can choose the wrong magnetic order, or give one to a crystal that really has none."], "caution": "Some of these results are doubtful; see the notes after them.", "values": {"refractive_index_at_long_wavelengths": 2.94, "electronic_permittivity": 8.63, "refractive_index_at_589_nm": 3.04, "refractive_index_at_589_nm_by_polarisation": {"along b": 2.65, "at 28° from c": 3.11, "at 25° from a": 3.4}, "birefringence_at_long_wavelengths": 0.287, "birefringence_at_589_nm": 0.753, "abbe_number": null, "onset_of_direct_absorption_at_1_per_μm_eV": 1.52, "onset_above_band_gap_eV": 0.13, "onset_of_direct_absorption_at_10_per_μm_eV": 1.76, "direct_absorption_at_589_nm_per_μm": 20, "efficiency_of_an_ideal_solar_cell_0.5_μm_thick_by_direct_absorption_percent": 28.8}, "structure": {"cell": {"a": 4.637, "b": 5.502, "c": 5.048, "beta": 92.88}, "sites": [["Mg", "2e", 0, 0.1655, 0.25], ["Ru", "2f", 0.5, 0.6623, 0.25], ["O", "4g", 0.236, 0.1328, 0.6066], ["O", "4g", 0.2881, 0.3834, 0.0701]], "relaxed_in": "r²SCAN", "starting_structure": "a calculated one from the Open Quantum Materials Database"}, "ground_state": {"method": "r²SCAN", "program": "dft", "energy_above_hull_meV_per_atom": 43, "magnetic_order": "antiferromagnetic"}, "notes_on_the_results": {"notes": ["Every transition is moved up by 1.23 eV, which makes the least direct gap 1.47 eV, as in HSE06. The band gap in HSE06 is 1.40 eV, and without phonons nothing is absorbed between the two.", "The transition across r²SCAN's least direct gap is forbidden or nearly so: its Kane energy 2|p|²/m is under 0.01 eV. No transition at that point up to 3.0 eV higher has a mean Kane energy of 1 eV.", "The polarisations' onsets lie close together: their spread, from where one reaches 1 per μm to where all do, is 0.05 eV.", "Up to 8 eV, the mean ε₂, smoothed, has peaks of 6.5 at 1.9 eV, 9.3 at 2.7 eV and 7.4 at 3.9 eV.", "Light of 589 nm lies above the direct gap, so the index there is the real part of a complex one, which we haven't tested and which can change fast with the wavelength. The mean index doesn't rise from 656 nm to 486, where it is 3.60 and 3.49, so it has no Abbe number.", "Sunlight (AM1.5G) offers 33.1 mA/cm² above the band gap of 1.40 eV, of which a film 500 nm thick on a mirror, with no reflection at its front, absorbs 28.6 by direct transitions. With only the radiative loss of a perfect absorber with that gap, a film's efficiency would be 28.8%. That is as uncertain as the absorption near the edge.", "The shift exceeds the gap that it corrects, so the strength of the absorption near the edge is uncertain. Where that absorption is strong, the index is uncertain too, even at long wavelengths. In a magnet one shift for all transitions is crude, and those within an ion's own shell, which colour many such crystals, are missing. Its magnetic order, with its orbitals, has less symmetry than the given structure, and so adds to any difference between polarisations. Domains, or warmth, would average that part out.", "HSE06 can hold up moments and open a false gap in a compound of a 4d or 5d metal that is really a metal, as many ruthenates and molybdates are.", "The remaining notes are on the crystal's structure and ground state.", "In its magnetic order, a distortion shifts atoms by up to 0.07 Å, which is averaged out in the structure that is given.", "Without a U, the gap in r²SCAN of a compound with moments on an open d shell can be several times too narrow.", "The ground state leaves out spin–orbit coupling, which is strong on Ru, and can change or remove the moments, and with them the order and any gap."]}, "run_times": {"this_property": ["HSE06 single point with band energies (48 atoms, 16 k-points, bands at 2 k-points, spin-polarised): 68 s on 32 vCPUs (AMD EPYC).", "r²SCAN single point with independent-particle optics, 2 runs (48 atoms, 80 k-points, spin-polarised): 1.7 min (1 k-point for the optics, 94 empty bands) and 78 min (161 empty bands) on 16 vCPUs (AMD EPYC).", "Together these used 22 vCPU-hours."]}}